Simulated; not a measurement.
{"formula": "C9H16N2O3", "space_group": "P-1", "property": "electric field gradients and quadrupole couplings", "method": {"name": "r²SCAN+rVV10", "program": "dft", "known_error": "In our tests on 74 crystals, 83 quadrupole couplings of various elements lay typically 10% from the measured ones, and within 25% four times in five, though small ones can be far off."}, "notes": ["The gradients are for atoms at rest. Vzz is the tensor's principal value of largest size. A coupling is the size of eQVzz/h, for the isotope's tabulated quadrupole moment Q (Stone, IAEA, INDC(NDS)-0833, 2021). A site's number counts its element's sites in the structure's order.", "Our tests had no ²H, and no ¹⁴N in a molecule. Where water or a CH₃, NH₃ or NH₄ group turns, a measured coupling is an average, and can be far smaller.", "The remaining notes are on the crystal's structure and ground state.", "In a crystal of molecules, the gap in r²SCAN+rVV10 was typically 35 to 45% narrower than by G₀W₀ in our tests."], "caution": "Some of these results are doubtful; see the notes after them.", "values": {"sites": {"C1": {"Vzz_1e21_V_per_m2": 3.87, "asymmetry": 0.69}, "C2": {"Vzz_1e21_V_per_m2": -0.85, "asymmetry": 0.72}, "C3": {"Vzz_1e21_V_per_m2": -2.01, "asymmetry": 0.94}, "C4": {"Vzz_1e21_V_per_m2": 0.7, "asymmetry": 0.3}, "C5": {"Vzz_1e21_V_per_m2": 2.75, "asymmetry": 0.26}, "C6": {"Vzz_1e21_V_per_m2": 3.65, "asymmetry": 0.08}, "C7": {"Vzz_1e21_V_per_m2": 3.1, "asymmetry": 0.33}, "C8": {"Vzz_1e21_V_per_m2": 0.91, "asymmetry": 0.24}, "C9": {"Vzz_1e21_V_per_m2": 3.4, "asymmetry": 0.1}, "H1": {"Vzz_1e21_V_per_m2": 2.81, "asymmetry": 0.03, "isotope": "2H", "quadrupole_coupling_size_MHz": 0.195, "highest_NQR_line_MHz": 0.147}, "H2": {"Vzz_1e21_V_per_m2": 2.73, "asymmetry": 0.04, "isotope": "2H", "quadrupole_coupling_size_MHz": 0.189, "highest_NQR_line_MHz": 0.143}, "H3": {"Vzz_1e21_V_per_m2": 2.77, "asymmetry": 0.01, "isotope": "2H", "quadrupole_coupling_size_MHz": 0.192, "highest_NQR_line_MHz": 0.144}, "H4": {"Vzz_1e21_V_per_m2": 3.56, "asymmetry": 0.17, "isotope": "2H", "quadrupole_coupling_size_MHz": 0.246, "highest_NQR_line_MHz": 0.195}, "H5": {"Vzz_1e21_V_per_m2": 2.74, "asymmetry": 0.02, "isotope": "2H", "quadrupole_coupling_size_MHz": 0.189, "highest_NQR_line_MHz": 0.143}, "H6": {"Vzz_1e21_V_per_m2": 2.64, "asymmetry": 0.08, "isotope": "2H", "quadrupole_coupling_size_MHz": 0.183, "highest_NQR_line_MHz": 0.14}, "H7": {"Vzz_1e21_V_per_m2": 2.83, "asymmetry": 0.1, "isotope": "2H", "quadrupole_coupling_size_MHz": 0.196, "highest_NQR_line_MHz": 0.152}, "H8": {"Vzz_1e21_V_per_m2": 2.73, "asymmetry": 0.03, "isotope": "2H", "quadrupole_coupling_size_MHz": 0.189, "highest_NQR_line_MHz": 0.143}, "H9": {"Vzz_1e21_V_per_m2": 2.78, "asymmetry": 0.07, "isotope": "2H", "quadrupole_coupling_size_MHz": 0.192, "highest_NQR_line_MHz": 0.148}, "H10": {"Vzz_1e21_V_per_m2": 2.78, "asymmetry": 0.03, "isotope": "2H", "quadrupole_coupling_size_MHz": 0.192, "highest_NQR_line_MHz": 0.146}, "H11": {"Vzz_1e21_V_per_m2": 2.76, "asymmetry": 0.06, "isotope": "2H", "quadrupole_coupling_size_MHz": 0.191, "highest_NQR_line_MHz": 0.146}, "H12": {"Vzz_1e21_V_per_m2": 2.79, "asymmetry": 0.08, "isotope": "2H", "quadrupole_coupling_size_MHz": 0.193, "highest_NQR_line_MHz": 0.148}, "H13": {"Vzz_1e21_V_per_m2": 2.78, "asymmetry": 0.02, "isotope": "2H", "quadrupole_coupling_size_MHz": 0.192, "highest_NQR_line_MHz": 0.145}, "H14": {"Vzz_1e21_V_per_m2": 2.75, "asymmetry": 0.05, "isotope": "2H", "quadrupole_coupling_size_MHz": 0.19, "highest_NQR_line_MHz": 0.145}, "H15": {"Vzz_1e21_V_per_m2": 2.52, "asymmetry": 0.04, "isotope": "2H", "quadrupole_coupling_size_MHz": 0.174, "highest_NQR_line_MHz": 0.132}, "H16": {"Vzz_1e21_V_per_m2": 2.83, "asymmetry": 0.04, "isotope": "2H", "quadrupole_coupling_size_MHz": 0.196, "highest_NQR_line_MHz": 0.148}, "O1": {"Vzz_1e21_V_per_m2": -14.0, "asymmetry": 0.4, "isotope": "17O", "quadrupole_coupling_size_MHz": 8.7, "highest_NQR_line_MHz": 2.53}, "O2": {"Vzz_1e21_V_per_m2": -14.7, "asymmetry": 0.23, "isotope": "17O", "quadrupole_coupling_size_MHz": 9.13, "highest_NQR_line_MHz": 2.71}, "O3": {"Vzz_1e21_V_per_m2": -16.7, "asymmetry": 0.98, "isotope": "17O", "quadrupole_coupling_size_MHz": 10.3, "highest_NQR_line_MHz": 2.74}, "N1": {"Vzz_1e21_V_per_m2": -7.53, "asymmetry": 0.07, "Vzz_axis": "at 88° to its shortest bond (to C)", "isotope": "14N", "quadrupole_coupling_size_MHz": 3.72, "highest_NQR_line_MHz": 2.85}, "N2": {"Vzz_1e21_V_per_m2": -9.73, "asymmetry": 0.01, "Vzz_axis": "at 87° to its shortest bond (to C)", "isotope": "14N", "quadrupole_coupling_size_MHz": 4.81, "highest_NQR_line_MHz": 3.62}}}, "structure": {"cell": {"a": 5.662, "b": 7.973, "c": 11.587, "alpha": 84.53, "beta": 78.19, "gamma": 71}, "sites": [["C", "2i", 0.0181, 0.1383, 0.3094], ["C", "2i", 0.0883, 0.4555, 0.6676], ["C", "2i", 0.1294, 0.6963, 0.866], ["C", "2i", 0.1552, 0.27, 0.7247], ["C", "2i", 0.217, 0.7364, 0.6165], ["C", "2i", 0.2564, 0.0478, 0.1123], ["C", "2i", 0.2787, 0.5509, 0.675], ["C", "2i", 0.4327, 0.8152, 0.6082], ["C", "2i", 0.485, 0.4323, 0.8537], ["H", "2i", 0.0329, 0.1992, 0.7054], ["H", "2i", 0.1029, 0.4643, 0.2915], ["H", "2i", 0.0832, 0.4475, 0.5748], ["H", "2i", 0.1492, 0.8369, 0.4621], ["H", "2i", 0.13, 0.2736, 0.8206], ["H", "2i", 0.1916, 0.9507, 0.0781], ["H", "2i", 0.3262, 0.1248, 0.0387], ["H", "2i", 0.3519, 0.193, 0.6901], ["H", "2i", 0.4052, 0.9804, 0.1624], ["H", "2i", 0.3807, 0.9474, 0.5667], ["H", "2i", 0.391, 0.3638, 0.9254], ["H", "2i", 0.3945, 0.6628, 0.2121], ["H", "2i", 0.3948, 0.2689, 0.4453], ["H", "2i", 0.3975, 0.5106, 0.1091], ["H", "2i", 0.4673, 0.4731, 0.6301], ["H", "2i", 0.4725, 0.827, 0.6947], ["O", "2i", 0.1223, 0.7044, 0.9718], ["O", "2i", 0.1651, 0.0119, 0.354], ["O", "2i", 0.169, 0.7224, 0.504], ["N", "2i", 0.0492, 0.1698, 0.1903], ["N", "2i", 0.2991, 0.5682, 0.7971]], "relaxed_in": "r²SCAN+rVV10", "starting_structure": "a measured one from the Crystallography Open Database"}, "ground_state": {"method": "r²SCAN+rVV10", "program": "dft", "energy_above_hull_meV_per_atom": 127, "magnetic_order": "none"}, "notes_on_the_results": {"notes": ["By Löwdin's projections, N1's p orbital along the axis of Vzz holds 1.56 electrons, and the two across it 1.19 each on average; N2's p orbital along the axis of Vzz holds 1.61 electrons, and the two across it 1.17 each on average. These counts move charge from anions to cations, so they compare only between sites with like neighbours, and to about 0.03 electron. In our tests such counts followed large changes of a gradient, but not always those of about 10%.", "Where the asymmetry is near 1, Vzz's sign and axis say little."]}, "run_times": {"this_property": ["r²SCAN+rVV10 single point with electric field gradients (60 atoms, 100 k-points): 25 s on 16 vCPUs (AMD EPYC).", "r²SCAN+rVV10 single point (60 atoms, 100 k-points): 40 s on 16 vCPUs (AMD EPYC).", "Together these used 17 vCPU-minutes."]}}